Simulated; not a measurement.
{"material": "amorphous TiO₂ on InP", "family": "amorphous insulators on silicon, germanium and other cubic channels", "design": {"channel": "InP", "host": "Ti", "guest": null, "share": 0.1, "nitrogen": 0}, "what": "band alignment of amorphous TiO₂ and InP(001), as the mean of 10 stacks", "method": "A stack is periodic, with two abrupt interfaces on InP(001), and has no native oxide, interlayer or hydrogen. No fixed charge is added. Both of the channel's faces end in In. The insulator has just enough extra anions to take the electrons of the faces' cut bonds. The insulator was melted and quenched between the faces by the learned potential PET-MAD, with every mass set to 25 u, under restraints that keep the channel whole, its back bonds free of anions, the anions apart and the film unpolarised. Then r²SCAN relaxed it for up to about eight steps at one k-point, with the channel's inner planes held, and lined up the two sides by the potentials at their atoms. The insulator's edges are medians over 6 cells of the glass alone, which PET-MAD quenched and r²SCAN relaxed. They are from PBE0 with 1/ε∞ of exact exchange, in one snapshot of PET-MAD's zero-point and 300 K vibrations. The channel's edges are HSE06's at r²SCAN's lattice, with the valence edge raised as spin–orbit coupling raises r²SCAN's. The code is our DFT code, but for the channel's lattice and spin–orbit shift and the glass's ε∞, which are VASP's. VASP is version 6.6.1, in our patched build r9 for the channel, and our patched build r10 for the permittivity. Stacks and cells of the glass are tested by their structures, with limits of our own, and those that fail are left out of the means. A stack fails if no chain of bonds leads through its insulator, if it holds a molecule of N₂, or if it partly crystallised. A cell of the glass fails for either of the last two reasons, and also counts as partly crystallised if neighbouring cations' bond-order vectors q₆ overlap by over 0.5 on average. One with a bond between two anions is also run in r²SCAN on 2×2×2 k-points, and fails unless it has a gap of at least 0.5 eV there. Any that fail several tests are counted under only one. The method's own check against measurements was made without these tests. In 4 of the 6 cells of the glass that count, the conduction edge passes over a different number of empty levels in the snapshot than at rest, so its shift with the vibrations is partly a change of level. PET-MAD gives forces in two ways, as the gradient of its energy and by a quicker direct prediction, which needn't agree with it. The glass alone was quenched with the gradient. The stacks, and the glasses in the method's own check against measurements, were quenched with the direct forces. On average, the middles of the stacks' films are 90% as dense as the glass. The optical permittivity is from r²SCAN in VASP.", "check_against_measurements": {"summary": "This method failed its check, against internal photoemission from one group on 12 channels and photoemission from seven groups on silicon. Between channels, a change in the insulator's conduction edge over the channel's valence edge was 0.68 eV off (root mean square), where 0.5 was allowed and predicting no change gives 0.70. A change of insulator was 0.69 eV off for electrons, against 0.64, and 0.87 for holes, against 0.92. Without silica, both were about twice as far off as predicting no change. Against internal photoemission, the conduction edges of insulators other than silica lay 0.5 eV too low on silicon, on average, and 0.5 eV too high on germanium. Barriers for holes were 0.7 eV too high on average, and Al₂O₃'s and HfO₂'s on silicon 0.9 to 2.3 eV too high. Nine of the alloy channels weren't compared, SiGe among them. The channel's gap, which the barrier for electrons subtracts, is unchecked, as are the density, the permittivity and the bonds.", "properties": {}}, "caveats": ["The potential feels no long-range field, and it sets where the ions near the interface end up, and so the interface's dipole. Melting eight pairs again in r²SCAN moved their mean barriers by up to 0.7 eV, and the standard errors leave that out.", "A stack has a gap if r²SCAN gives it over 0.3 eV at its one k-point. The others are averaged in, and the mean is unsound if they are the majority.", "By our own rule, a cell is partly crystallised if its cations' strongest Bragg peak is over half a perfect crystal's. Glassy ones have 0.15 to 0.4 of it, and some lie between.", "The hybrid's gaps of these glasses can miss those of real films by about 2 eV either way. Silica's is 9.9 eV against a measured 8.9 (Afanas'ev and Stesmans, 2000)."], "percent_of_stacks_with_a_gap": 100.0, "channel_gap_ev": 1.329, "values": {"electron_barrier_ev": 1.339, "hole_barrier_ev": 2.149, "insulator_gap_ev": 4.817, "density_g_cm3": 3.211, "optical_permittivity": 4.547}, "standard_errors_of_sampling": {"electron_barrier_ev": 0.069, "hole_barrier_ev": 0.083, "insulator_gap_ev": 0.05, "density_g_cm3": 0.07, "optical_permittivity": 0.113}, "standard_deviation_between_stacks_ev": 0.202, "with_the_glass_edges_from": {"r2scan": {"electron_barrier_ev": 0.593, "hole_barrier_ev": 1.397}, "hse06": {"electron_barrier_ev": 1.136, "hole_barrier_ev": 2.035}, "dielectric_dependent_pbe0_at_rest": {"electron_barrier_ev": 1.389, "hole_barrier_ev": 2.269}}, "tests_of_the_structures": {"stacks": {"calculated": 10, "passed": 10}, "cells_of_the_glass": {"calculated": 6, "passed": 6}}, "definitions": "The barrier for holes is the channel's valence edge less the insulator's, and that for electrons is the insulator's conduction edge less the channel's. By our own rule, the glass's valence edge passes over one filled level for every 20 anions, which in oxides usually puts it 0.2 to 0.7 eV under the highest, and with nitrogen can put it further. Its conduction edge passes over up to as many empty levels that are spread over fewer than ten atoms.", "run_times": ["r²SCAN and HSE06 on the channel's crystal in our DFT code (8 atoms): 28 s on 16 vCPUs (AMD EPYC).", "melt and quench of the insulator on the channel with PET-MAD, 10 runs (244 atoms): 1,035 to 1,483 s each on 16 vCPUs (AMD EPYC).", "r²SCAN relaxation of the stack in our DFT code, 10 runs (244 atoms): 251 to 513 s each on 16 vCPUs (AMD EPYC, Intel Xeon).", "melt, quench and vibrations of the glass with PET-MAD, on its energy's gradient, 6 runs (105 atoms): 2,261 to 3,244 s each on 4 vCPUs (Intel Xeon).", "r²SCAN relaxation of the glass in our DFT code, 6 runs (105 atoms): 160 to 539 s each on 16 vCPUs (AMD EPYC).", "levels of the glass in our DFT code, once with HSE06 and twice with dielectric-dependent PBE0, 6 runs (105 atoms): 272 to 1,364 s each on 16 vCPUs (AMD EPYC, Intel Xeon)."]}